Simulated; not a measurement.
{"formula": "CuSe", "space_group": "P6_3/mmc", "property": "electric field gradients and quadrupole couplings", "method": {"name": "r²SCAN", "program": "dft", "known_error": "In our tests on 74 crystals, 83 quadrupole couplings of various elements lay typically 10% from the measured ones, and within 25% four times in five, though small ones can be far off."}, "notes": ["The gradients are for atoms at rest. Vzz is the tensor's principal value of largest size. A coupling is the size of eQVzz/h, for the isotope's tabulated quadrupole moment Q (Stone, IAEA, INDC(NDS)-0833, 2021). A site's number counts its element's sites in the structure's order."], "caution": "Some of these results are doubtful; see the notes after them.", "structure": {"cell": {"a": 3.985, "c": 17.351}, "sites": [["Cu", "2c", "1/3", "2/3", 0.25], ["Cu", "4f", "1/3", "2/3", 0.6077], ["Se", "2d", "1/3", "2/3", 0.75], ["Se", "4e", 0, 0, 0.0693]], "relaxed_in": "r²SCAN", "starting_structure": "a calculated one from the Materials Project"}, "values": {"sites": {"Cu1": {"Vzz_1e21_V_per_m2": 4.47, "asymmetry": 0.0, "Vzz_axis": "along c", "isotope": "63Cu", "quadrupole_coupling_size_MHz": 23.8, "highest_NQR_line_MHz": 11.9}, "Cu2": {"Vzz_1e21_V_per_m2": 0.55, "asymmetry": 0.0, "Vzz_axis": "along c (towards a neighbouring Se)", "isotope": "63Cu", "quadrupole_coupling_size_MHz": 2.91, "highest_NQR_line_MHz": 1.46}, "Se1": {"Vzz_1e21_V_per_m2": 0.93, "asymmetry": 0.0}, "Se2": {"Vzz_1e21_V_per_m2": 41.5, "asymmetry": 0.0}}}, "ground_state": {"method": "r²SCAN", "program": "dft", "energy_above_hull_meV_per_atom": 22, "magnetic_order": "none"}, "notes_on_the_results": {"notes": ["At Cu2, a coarser mesh of k-points changes the gradient by 7%.", "By Löwdin's projections, Cu1's d orbitals hold 9.75 electrons, and dxy + dx²−y² − (dxz + dyz)/2 − dz² is −0.13, with z along the axis of Vzz; Cu2's d orbitals hold 9.75 electrons, and dxy + dx²−y² − (dxz + dyz)/2 − dz² is −0.04, with z along the axis of Vzz. These counts move charge from anions to cations, so they compare only between sites with like neighbours, and to about 0.03 electron. A positive imbalance makes Vzz more positive, but uneven p orbitals, which aren't counted, often outweigh it.", "At Se1 and Se2, a coarser mesh of k-points may change the gradient by up to a quarter, or by 0.04 × 10²¹ V/m² where it is small.", "The remaining notes are on the crystal's structure and ground state.", "The crystal lies 22 meV per atom above another structure of this formula, one from our own calculations in space group P-3m1."]}, "run_times": {"this_property": ["r²SCAN single point with electric field gradients (12 atoms, 1,024 k-points): 12 s on 16 vCPUs (AMD EPYC).", "r²SCAN single point with electric field gradients (12 atoms, 441 k-points): 22 s on 4 vCPUs (AMD EPYC).", "r²SCAN single point (12 atoms, 441 k-points): 33 s on 4 vCPUs (AMD EPYC).", "Together these used 6.9 vCPU-minutes."]}}